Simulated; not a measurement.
{"formula": "Na2SrMg(PO4)2", "space_group": "C2/c", "property": "orbital make-up of the electronic states", "method": {"name": "r²SCAN, with Löwdin's projections of the states", "program": "our DFT code", "known_error": "In our tests on 61 crystals, our DFT code and VASP agreed within 0.05 eV on a centre and 1 point on a share nine times in ten, but another choice of orbitals often changes a share by 10 to 60% of itself, and typically moves a centre by 0.1 eV, or by 0.3 for an early metal's d and 0.7 for a metal's p."}, "notes": ["Our DFT code projects the states on free atoms' orbitals, made orthogonal by Löwdin's method, and our own script averages over energy, so counts and shares are approximate.", "A shell's centre is the mean energy of the middle 80% of its filled states, over all its element's atoms, and its marks are the means around their 10% and 90% points. Its count includes its share of the bonds, so a formally empty shell has one too.", "What a shell has below the lowest energy that is counted, as in the 2s bands of N, O and F, is left out, so its count can be short.", "Energies are from the valence-band top, and states are counted down to −12 eV. A shell may have gaps between its marks, so its centre is a mean and needn't be a level. Weight in a distant band can pull a mark far out, and the centre too.", "The shares of the highest filled and the lowest empty state are means over any states that are degenerate with them. Those within 0.3 eV can differ, since a flatter band nearby can outweigh that state.", "The empty d shell of Sr is projected on for the shares, and not for the counts.", "The d shell of Sr is wide enough to take in part of the neighbours' states, so its weight in the filled states can be too high.", "The remaining notes are on the crystal's structure and ground state.", "The gap in r²SCAN is typically 20 to 30% too narrow, by our tests."], "caution": "Some of these results are doubtful; see the notes after them.", "values": {"filled_shells": {"P 3p": {"electrons_per_atom": 1.0, "centre_eV": -4.79, "lower_mark_eV": -5.7, "upper_mark_eV": -2.8}, "O 2p": {"electrons_per_atom": 5.2, "centre_eV": -2.48, "lower_mark_eV": -5.7, "upper_mark_eV": -0.4}}, "shares_within_0.3_eV_of_the_valence_band_top_percent": {"O 2p": 98, "Sr 4d": 1, "the rest": 1}, "shares_within_0.3_eV_of_the_conduction_band_bottom_percent": {"Sr 4d": 2, "O 2p": 2, "the rest": 95}, "shares_of_the_highest_filled_state_percent": {"O 2p": 98, "the rest": 1}, "shares_of_the_lowest_empty_state_percent": {"Sr 4d": 2, "the rest": 97}}, "structure": {"cell": {"a": 9.068, "b": 5.297, "c": 13.475, "beta": 89.94}, "sites": [["Na", "8f", 0.1674, 0.4767, 0.4111], ["Sr", "4e", 0, 0.9408, 0.25], ["Mg", "4a", 0, 0, 0], ["P", "8f", 0.1672, 0.4798, 0.1328], ["O", "8f", 0.0711, 0.2464, 0.1093], ["O", "8f", 0.1012, 0.2878, 0.5788], ["O", "8f", 0.1726, 0.4674, 0.7437], ["O", "8f", 0.1764, 0.065, 0.909]], "relaxed_in": "r²SCAN", "starting_structure": "a calculated one from the Open Quantum Materials Database"}, "ground_state": {"method": "r²SCAN", "program": "our DFT code", "energy_above_hull_meV_per_atom": 0, "magnetic_order": "none"}, "notes_on_the_results": {"notes": ["The rest of the states lies in shells that aren't named, such as most elements' outer s, or in no orbital, as between the atoms. At the conduction-band bottom it is so large that the named shells are a poor description. Most metals' empty p shells aren't projected on, so their neighbours' counts and shares take in part of that weight."]}, "run_times": {"this_property": ["Our DFT code, r²SCAN single point with density of states, 2 runs (28 atoms, 108 k-points, 720-point k-mesh for the density of states): 47 to 57 s each on 16 vCPUs (AMD EPYC).", "Of these, the runs added for the analysis of the shells (methods run: r²SCAN) used 15 vCPU-minutes.", "Of these, the runs added for the analysis of the band edges (methods run: r²SCAN) used 13 vCPU-minutes.", "A calculation may also rest on runs that weren't added for it."]}}